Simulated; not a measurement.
{"step": "CH3CH2CH3* → CH3CHCH3* + H*", "face": "NiSi₂(111)", "about": "Part of a network of reactions for the thermal atomic layer deposition of NiSi2 on itself. The slab was cut from the crystal at rev-vdW-DF2's lattice (a = 5.437 Å), and is 10.9 Å thick, with its lowest 50% of atoms held and Si outermost. In rev-vdW-DF2 it had the lowest surface energy of 18 endings of 9 low-index faces that aren't polar, each in its smallest cell, at chemical potentials midway between those of the film's equilibria with its two neighbouring solids. In rev-vdW-DF2's tests of this slab with Cl, CO and an adatom, a finer k-mesh than the energies' moved an energy of adsorption by up to 0.02 eV (2.5%), a wider cell (where the site was the same) by 0.009 eV (1.1%), and more held layers by 0.01 eV (1.2%), where the percentages are of those energies' mean size.", "method": "Plane-wave PAW DFT in our DFT code. rev-vdW-DF2 made the structures and vibrations, from starts that learned potentials proposed, and r²SCAN+rVV10, optB88-vdW and RPBE are single points on those structures. optB88-vdW is close kin to rev-vdW-DF2, so their agreement shows little, and RPBE has no dispersion, so it binds large fragments too weakly. A star marks what is adsorbed. Each fragment is alone in its cell on a clean face, where a film that grows is crowded and rough. Energies are electronic, with no zero-point energy unless they say so. The slab is Ni36Si72, with its lowest 54 atoms held, in a cell of 1.15 nm² by 27.5 Å, with a dipole correction. Its k-mesh is 2×2 shifted for structures and 3×3 shifted for energies, which are extrapolated from a Gaussian smearing of 0.2 eV. Each energy had a search for lower electronic states. rev-vdW-DF2's also tested for a magnet, and the other methods have spin only where it found one. Wavenumbers are with the slab held still, so by the reduced mass the stretch of a bond to one of its atoms is too low, by up to about half where that atom is much the lighter. Reactants and products are each at their lowest found, and apart, from runs that aren't among those timed here. Free molecules and solids were relaxed in rev-vdW-DF2 too, in cells and meshes of their own, and each method has one cutoff for them and the slab. Atoms count as bonded within 1.22 times the sum of their covalent radii plus 0.1 Å, and hollows of different stacking aren't told apart.", "search": "The learned potential PET-MAD began 18 scans and 40 guesses with the bonds half made, and refined the lowest, which it also tried at 24 other places. Another learned potential climbed from 32 copies of the lowest tops. DFT tried 2 of the lowest paths, and a lower one may exist. Moves between sites and conformers are taken to be faster than the step. One calculator jumped between all these structures, which is the likely cause of any warning on its trajectory's energy.", "known_errors": ["Against 15 barriers of small molecules on Ru, Rh, Ir and NiAl, derived from measurements (three are those of functionals that match molecular beams, one of them RPBE), the mean absolute error was 0.41 eV (46% of the mean size) in rev-vdW-DF2, 0.50 (55%) in r²SCAN+rVV10, 0.35 (39%) in optB88-vdW and 0.16 (18%) in RPBE. On average rev-vdW-DF2 put the 7 from the gas 0.56 eV (77%) too low, the 5 splittings on the surface 0.29 eV (31%) too low and the 3 recombinations 0.28 eV (22%) too high. In rev-vdW-DF2, 29 differences between them of over 0.2 eV (0.87 on average) were 58% off, and 86% had the right sign. So rev-vdW-DF2 missed our pass mark (0.2 eV and 25%, with differences under 50% off and 85% right in sign). RPBE met it. Trends between faces are barely tested. No measured case had a halogen, a precursor or a large ligand, or was on Mo or a silicide.", "A random 162 steps were searched again on PET-MAD alone, about three times as hard and from another seed. In rev-vdW-DF2 its top was over 0.1 eV lower (about 14% of a typical barrier) in 24, and that much higher in 11. Only 10 of the lower ones were converged saddles that lead to the products, and those were at most 0.5 eV lower.", "As a test of the program alone, VASP made r²SCAN+rVV10 single points on the same structures for 1099 steps of smaller fragments without spin. Its barriers differed from our DFT code's by a mean 0.004 eV (0.6% of their mean size), and by at most 0.03."], "outcome": "The top is a saddle that was converged on DFT's forces, with a negative curvature along its mode. DFT relaxations from its two sides gave the structures before and after it. Those could stop at 0.05 eV/Å, so either may be a shelf and no true minimum.", "top_above_the_reactants_eV": {"rev-vdW-DF2": 1.45, "r²SCAN+rVV10": 1.42, "optB88-vdW": 1.54, "RPBE": 1.78, "range": "0.36 eV, 23% of their mean size (0.12 eV without RPBE)"}, "top_above_the_free_molecule_eV": {"rev-vdW-DF2": 1.16, "r²SCAN+rVV10": 1.13, "optB88-vdW": 1.18, "RPBE": 1.93, "range": "0.80 eV, 59% of their mean size (0.05 eV without RPBE)", "signs": "agree"}, "reaction_energy_eV": {"rev-vdW-DF2": -0.37, "r²SCAN+rVV10": -0.58, "optB88-vdW": -0.37, "RPBE": -0.04, "range": "0.54 eV, 159% of their mean size (0.21 eV without RPBE)", "signs": "agree"}, "rates": {"about": "By transition-state theory, at kT/h over the highest in free energy of the top and the two sides, with no tunnelling, diffusion or count of equivalent paths. Where two fragments meet, a constant is per site, and is to be multiplied by both coverages. The adsorbate's atoms vibrate harmonically on a rigid slab, with imaginary modes and those under 50 cm⁻¹ raised to that, which understates the entropy of what is loosely bound.", "°C": [200, 300, 400], "forward": {"rev-vdW-DF2_zero_point_change_to_the_top_eV": -0.16, "rev-vdW-DF2_prefactor_over_the_top_at_300_°C_per_s": "5.1e+11", "log10_rate_constant_per_s": {"rev-vdW-DF2": [-2.0, 0.4, 2.1], "r²SCAN+rVV10": [-1.8, 0.6, 2.3], "optB88-vdW": [-3.1, -0.5, 1.4], "RPBE": [-5.6, -2.5, -0.4], "range": [3.8, 3.1, 2.7], "range_without_RPBE": [1.3, 1.1, 0.9]}}, "backward": {"rev-vdW-DF2_zero_point_change_to_the_top_eV": -0.06, "rev-vdW-DF2_prefactor_over_the_top_at_300_°C_per_s": "1.6e+13", "log10_rate_constant_per_s": {"rev-vdW-DF2": [-5.6, -2.3, 0.1], "r²SCAN+rVV10": [-7.6, -3.9, -1.3], "optB88-vdW": [-6.6, -3.1, -0.6], "RPBE": [-5.7, -2.3, 0.0], "range": [2.0, 1.6, 1.4], "range_without_RPBE": [2.0, 1.6, 1.4]}}, "from_the_gas": {"about": "Of an ideal gas that is trapped at every collision, and then either leaves or takes this step, on 15 sites a nm².", "collisions_per_site_and_s_at_10_Pa": [12000.0, 11000.0, 10000.0], "log10_chance_per_collision": {"rev-vdW-DF2": [-14.6, -12.5, -11.0], "r²SCAN+rVV10": [-14.3, -12.3, -10.8], "optB88-vdW": [-14.8, -12.7, -11.2], "RPBE": [-22.9, -19.3, -16.8], "range": [8.6, 7.0, 6.0], "range_without_RPBE": [0.5, 0.4, 0.4]}}}, "in_rev-vdW-DF2": {"apart": {"CH3CH2CH3*": "no bond to the slab", "CH3CHCH3*": "C to 1 Si", "H*": "H to 1 Si"}, "along_the_path": {"before": {"eV_against_the_top_on_the_structures_mesh": -1.43, "parting_C5–H6_Å": 1.11, "bonded": "no bond to the slab"}, "top": {"eV_against_the_top_on_the_structures_mesh": 0.0, "parting_C5–H6_Å": 1.54, "bonded": "C to 1 Si; H to 1 Si"}, "after": {"eV_against_the_top_on_the_structures_mesh": -1.08, "parting_C5–H6_Å": 2.46, "bonded": "C to 1 Si; H to 1 Ni and 1 Si"}}, "at_the_top": {"bonds_to_the_slab_Å": {"C5–Si(s)": [2.25], "H6–Si(s)": [1.64]}, "own_bonds_Å": {"C1–C5": 1.51, "C5–C8": 1.51}, "bader_charge_e": -0.34, "bader_charges_e": {"C1": 0.02, "C5": -0.24, "C8": 0.02}, "work_function_eV": {"clean": 4.74, "with_it": 4.17}, "largest_move_of_a_slab_atom_Å": 0.08, "wavenumbers_cm-1": "1213i 52 82 85 189 195 202 212 364 396 797 843 899 916 943 1087 1101 1163 1253 1346 1364 1416 1422 1434 1437 1615 2909 2915 2919 2975 2979 2992 2995", "structure_Å": "C1 0.00 0.00 2.80; H2 0.97 0.52 2.69; H3 -0.18 -0.15 3.87; H4 0.09 -0.99 2.33; C5 -1.13 0.81 2.20; H6 -0.33 1.28 0.97; H7 -2.08 0.24 2.23; C8 -1.32 2.19 2.80; H9 -1.50 2.10 3.88; H10 -2.18 2.71 2.35; H11 -0.43 2.81 2.66; Si(s) -1.46 0.62 -0.02"}}, "notes": ["In RPBE the reactant lies above the free molecule at this structure, so that method's rates here mean little.", "No barrier was sought between the gas and its adsorbed state."], "run_times": ["a search for a fragment's poses with the learned potential PET-MAD (119 atoms): 930 s on 16 vCPUs (AMD EPYC).", "a search for a step's saddles with the learned potential PET-MAD (119 atoms): 2,100 s on 16 vCPUs (AMD EPYC).", "rev-vdW-DF2 search for a saddle and its ends in our DFT code, with the learned potential PET-MAD choosing the steps (119 atoms): 2,037 s on 16 vCPUs (Intel Xeon).", "rev-vdW-DF2 relaxation of a slab in our DFT code (108 atoms): 33 s on 16 vCPUs (AMD EPYC).", "rev-vdW-DF2 single point on a slab in our DFT code, with a search for lower electronic states, 3 runs (108 to 119 atoms): 26 to 986 s each on 16 vCPUs (AMD EPYC, Intel Xeon).", "r²SCAN+rVV10 single point on a slab in our DFT code, with a search for lower electronic states, 2 runs (108 to 119 atoms): 128 to 172 s each on 16 vCPUs (AMD EPYC).", "optB88-vdW single point on a slab in our DFT code, with a search for lower electronic states, 2 runs (108 to 119 atoms): 47 to 64 s each on 16 vCPUs (AMD EPYC).", "RPBE single point on a slab in our DFT code, with a search for lower electronic states, 2 runs (108 to 119 atoms): 41 to 45 s each on 16 vCPUs (AMD EPYC).", "searches for saddles and their ends with a learned potential, and not DFT (119 atoms): 20 s on one shared H100.", "rev-vdW-DF2 force constants of an adsorbate by finite differences in our DFT code, 2 runs (119 atoms): 626 to 1,938 s each on 16 vCPUs (AMD EPYC, Intel Xeon)."]}